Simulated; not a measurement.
{"fragment": "H", "formula": "H", "covered_by": "Si*, 20 in the cell, or 19.1 a nm²", "face": "δ-Ni₂Si(100)", "about": "Part of a network of reactions for the thermal atomic layer deposition of Ni2Si on itself. The slab was cut from the crystal at rev-vdW-DF2's lattice (a = 5.016, b = 3.715, c = 7.040 Å), and is 6.9 Å thick, with its lowest 44% of atoms held and Ni outermost. In rev-vdW-DF2 it had the lowest surface energy, by only 1 to 3%, of 57 endings of 9 low-index faces that aren't polar, each in its smallest cell, at chemical potentials midway between those of the film's equilibria with its two neighbouring solids. In rev-vdW-DF2's tests of this slab with Cl, CO and an adatom, a finer k-mesh than the energies' moved an energy of adsorption by up to 0.007 eV (0.5%), a wider cell (where the site was the same) by 0.009 eV (0.7%), and more held layers by 0.07 eV (5.0%), where the percentages are of those energies' mean size. The film is taken to be this form of the crystal, though it may grow in another, or be amorphous.", "method": "Plane-wave PAW DFT in our DFT code. rev-vdW-DF2 made the structures and vibrations, from starts that learned potentials proposed, and r²SCAN+rVV10, optB88-vdW and RPBE are single points on those structures. optB88-vdW is close kin to rev-vdW-DF2, so their agreement shows little. RPBE has no dispersion, so it binds large fragments too weakly, to the slab and to each other. A star marks what is adsorbed. Energies are electronic, with no zero-point energy unless they say so. PET-MAD ran with D3 dispersion. The slab is Ni48Si24, with its lowest 32 atoms held, in a cell of 1.05 nm² by 25 Å, with a dipole correction. Its k-mesh is 2×2 shifted for structures and 3×3 for energies, which are extrapolated from a Gaussian smearing of 0.2 eV. Each energy had a search for lower electronic states. rev-vdW-DF2's also tested for a magnet, and the other methods have spin only where it found one. In a bond or a structure the slab's atoms are marked (s) and the layer's (l), and z is from the slab's highest atom under the layer alone. Atoms count as bonded within 1.22 times the sum of their covalent radii plus 0.1 Å, and hollows of different stacking aren't told apart. Wavenumbers are with the slab held still, so by the reduced mass the stretch of a bond to one of its atoms is too low, by up to about half where that atom is much the lighter. The layer is held still too, so the stretch of a heavy atom's bond to one of its light atoms can be several times too low. The layer serves as the surface. Its atoms stay near their places in the lowest arrangement found in which all touch the slab, and none of the slab's moves by over about 1.8 Å. Each energy is taken against that layer alone. Whatever the equation names is added to the whole layer. Whether such a layer would form, or last at a process's temperature, isn't tested here.", "the_layer_alone_in_rev-vdW-DF2": {"copies_by_their_bonds": {"Si to 1 Ni": 7, "Si to 2 Ni": 4, "Si to 3 Ni and 2 Si": 3, "Si to 2 Ni and 1 Si": 2, "Si to 3 Ni and 3 Si": 2, "Si to 3 Ni": 1, "Si to 3 Ni and 1 Si": 1}, "contacts_of_bonding_length_between_copies": {"Si–Si": 38}, "it_rebuilds_the_face": "It moves atoms of the slab by up to about 1.0 Å."}, "known_errors": ["Against 9 binding energies of H, O and small molecules on Ru, Rh and Ir, derived from measurements, the mean absolute error was 0.33 eV (29% of the mean size) in rev-vdW-DF2, 0.49 (43%) in r²SCAN+rVV10, 0.33 (29%) in optB88-vdW and 0.29 (25%) in RPBE. In rev-vdW-DF2, all of them were too strong. RPBE's error is mostly that of NH₃ and two alkanes, which it binds too weakly or not at all. In rev-vdW-DF2, 7 differences between them of over 0.2 eV (0.61 on average) were 25% off, and 100% had the right sign. So rev-vdW-DF2 missed our pass mark (0.2 eV and 25%, with differences under 50% off and 85% right in sign). Trends between faces are barely tested. No measured case had a halogen, a precursor or a large ligand, or was on Mo or a compound.", "That check is of clean faces. Among spectators only two values were checked, water's binding among O on Ru and CO's barrier to burning among O on Rh (with 0.44 of a layer, against the measured 0.5), and the mean absolute error was 0.18 eV (20% of the mean size) in rev-vdW-DF2, 0.33 (37%) in r²SCAN+rVV10, 0.18 (21%) in optB88-vdW and 0.27 (30%) in RPBE. These are too few for a pass.", "A lower arrangement may exist. A fragment that is no step's reactant has seldom had such a start.", "It found one for 1 of the 2 that had none.", "In 14 random cases with no spin in the narrower cells, VASP's r²SCAN+rVV10 gave the saddles' heights over their two ends within 0.008 eV of this program's on average (1.0% of their mean size), and 0.04 eV at worst."], "search": "The learned potential PET-MAD relaxed 32 starts. Another learned potential relaxed the lowest again, with more starts. DFT relaxed 4 of the proposed structures.", "reaction": "0.5 H2(g) → H*", "its_energy_eV": {"covered": {"r²SCAN+rVV10": -1.2, "optB88-vdW": -1.47, "RPBE": -1.07, "signs": "agree"}, "clean": {"rev-vdW-DF2": -0.27, "r²SCAN+rVV10": -0.34, "optB88-vdW": -0.22, "RPBE": -0.18}}, "rise_from_the_clean_face_eV": {"r²SCAN+rVV10": -0.86, "optB88-vdW": -1.26, "RPBE": -0.89, "signs": "agree"}, "in_rev-vdW-DF2": {"bonded": "H to 1 Si", "bonded_on_the_clean_face": "H to 2 Ni", "bonds_to_the_slab_Å": {"H1–Si(l)": [1.5]}, "bader_charge_e": -0.62, "work_function_eV": {"the_layer_alone": 4.57, "with_it": 4.6}, "wavenumbers_cm-1": "505 560 2043", "structure_Å": "H1 0.00 0.00 4.65; Si(l) -0.36 0.24 3.21"}, "doubts": ["Some of these results are doubtful; see the notes after them."], "notes_on_the_results": {"doubts": ["H* moves an atom of the slab or the layer by 1.14 Å, so it doesn't simply lie on the face as that was cut.", "In rev-vdW-DF2 2 of 4 starts of H* didn't stay as they were. The lowest of those moved an atom of the surface by 1.6 Å, 0.04 eV below the given state, which may be short-lived."]}, "run_times": ["a search for a fragment's layers with the learned potential PET-MAD (97 atoms): 3,870 s on 16 vCPUs (AMD EPYC).", "anneals by molecular dynamics, and relaxations with a learned potential, and not DFT (92 atoms): 130 s on one shared H100.", "relaxations with a learned potential, and not DFT, 2 runs (92 to 93 atoms): 2 to 11 s each on one shared H100.", "rev-vdW-DF2 relaxation of a slab in our DFT code, 9 runs (92 to 93 atoms): 79 to 309 s each on 16 vCPUs (AMD EPYC, Intel Xeon).", "rev-vdW-DF2 single point on a slab in our DFT code, with a search for lower electronic states, 4 runs (92 to 93 atoms): 36 to 541 s each on 16 vCPUs (AMD EPYC, Intel Xeon).", "a search for a fragment's poses with the learned potential PET-MAD (93 atoms): 107 s on 16 vCPUs (AMD EPYC).", "r²SCAN+rVV10 single point on a slab in our DFT code, with a search for lower electronic states, 2 runs (92 to 93 atoms): 161 to 317 s each on 16 vCPUs (AMD EPYC, Intel Xeon).", "optB88-vdW single point on a slab in our DFT code, with a search for lower electronic states, 2 runs (92 to 93 atoms): 51 to 65 s each on 16 vCPUs (AMD EPYC, Intel Xeon).", "RPBE single point on a slab in our DFT code, with a search for lower electronic states, 2 runs (92 to 93 atoms): 33 to 60 s each on 16 vCPUs (AMD EPYC).", "rev-vdW-DF2 force constants of an adsorbate by finite differences in our DFT code (93 atoms): 86 s on 16 vCPUs (AMD EPYC)."]}